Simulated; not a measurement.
{"formula": "Ca4Ni3Bi8", "space_group": "P-4m2", "property": "relaxed structure and formation energy", "method": {"name": "r²SCAN+rVV10", "program": "our DFT code"}, "notes": ["A learned potential took the relaxation's first steps, and DFT finished it. No distortion of lower symmetry was looked for, except any that an order of spins or orbitals brings, so the crystal may be unstable against one.", "The values with spin–orbit coupling rest on a further run, with no atom moved. All the others leave it out. In our tests on six compounds, our DFT code and VASP differed by 0.01 eV per atom on average in the coupling's effect on the formation energy.", "The hull is built from a list of measured and predicted phases of these elements, in the same method. Most of those were relaxed by a learned potential and then loosely by DFT, which in a few left the potential's cell as it was.", "In our tests the cohesive energies of 22 transition metals missed by 0.4 eV per atom on average, and a compound carries its elements' errors in proportion.", "Without spin–orbit coupling, which lowers free atoms of Tl, Pb, Bi and Po, the cohesive energy is too high.", "The states at the Fermi level are averaged over about 0.1 eV.", "A label such as Ca1 counts that element's sites, in the structure's order.", "The formation energy is relative to fcc Ca, ferromagnetic fcc Ni and rhombohedral Bi.", "Our list of phases has no other structure of this formula, so none was compared."], "values": {"formation_energy_eV_per_atom": -0.446, "energy_above_hull_meV_per_atom": 66, "cohesive_energy_eV_per_atom": 3.38, "band_gap_eV": 0.0, "states_at_fermi_level_per_eV_per_atom": 0.6, "unenhanced_sommerfeld_coefficient_mJ_per_K2_per_mol_of_atoms": 1.41, "density_g_per_cm3": 8.45, "volume_Å3_per_atom": 26.31, "magnetic_order": "none", "formation_energy_with_spin_orbit_eV_per_atom": -0.435, "band_gap_with_spin_orbit_eV": 0.0, "states_at_fermi_level_with_spin_orbit_per_eV_per_atom": 0.62, "dimensions_of_bonding": 3, "is_polar": false, "nearest_neighbours_Å": {"Ni–Bi": 2.55, "Bi–Bi": 3.19, "Ca–Ni": 3.19}, "neighbours": {"Ca1": "4 Ni at 3.21 Å and 8 Bi (4 at 3.33, 2 at 3.42 and 2 at 3.43 Å) [1 more Bi at 3.63 Å]", "Ca2": "2 Ni at 3.19 Å and 9 Bi at 3.36 to 3.45 Å", "Ni1 and Ni2": "4 Bi at 2.62 Å, 4 Ni at 3.19 Å and 4 Ca at 3.21 Å", "Ni3": "4 Bi at 2.55 Å and 4 Ca at 3.19 Å", "Bi1 and Bi2": "4 Bi at 3.19 Å and 4 Ca at 3.42 to 3.44 Å", "Bi3": "2 Ni at 2.55 Å (124° apart) and 5 Ca (4 at 3.36 and 1 at 3.45 Å)", "Bi4": "4 Ni at 2.62 Å and 4 Ca at 3.33 Å [1 more Ca at 3.63 Å]"}, "lowest_mixture_of_other_formulas": [{"formula": "CaBi2", "space_group": "Cmcm", "share_of_atoms": 0.8, "formation_energy_eV_per_atom": -0.641, "structure_is_from": "the Materials Project"}, {"formula": "Ni", "share_of_atoms": 0.2}], "energy_above_that_mixture_meV_per_atom": 66}, "structure": {"cell": {"a": 4.505, "c": 19.446}, "sites": [["Ca", "2g", 0, 0.5, 0.1178], ["Ca", "2g", 0, 0.5, 0.6163], ["Ni", "1a", 0, 0, 0], ["Ni", "1b", 0.5, 0.5, 0], ["Ni", "1c", 0.5, 0.5, 0.5], ["Bi", "2e", 0, 0, 0.251], ["Bi", "2f", 0.5, 0.5, 0.2501], ["Bi", "2g", 0, 0.5, 0.439], ["Bi", "2g", 0, 0.5, 0.9314]], "relaxed_in": "r²SCAN+rVV10", "before_relaxation": {"source": "a calculated one from the Alexandria database", "space_group": "P-4m2", "cell": {"a": 4.611, "c": 19.114}, "sites": [["Ca", "2g", 0, 0.5, 0.1168], ["Ca", "2g", 0, 0.5, 0.6151], ["Ni", "1a", 0, 0, 0], ["Ni", "1b", 0.5, 0.5, 0], ["Ni", "1c", 0.5, 0.5, 0.5], ["Bi", "2e", 0, 0, 0.2527], ["Bi", "2f", 0.5, 0.5, 0.2503], ["Bi", "2g", 0, 0.5, 0.4355], ["Bi", "2g", 0, 0.5, 0.9284]]}}, "notes_on_the_results": {"notes": ["No lower state came from starting with parallel or opposed spins."], "on_the_method": {"known_error": "On compounds with a large volume per atom in our tests, it missed measured formation enthalpies by 0.06 eV per atom and volumes by 1.7% on average. Its competing phases and elements may have used any of our builds. Put on one zero, their energies agreed within 0.13 meV per atom in nine of ten, but about one magnetic run in fifty ended in another state."}}, "run_times": {"relaxation_and_ground_state": ["The learned potential PET-OMat, first guess at the structure, which DFT may not use (15 atoms): 9 s on 4 vCPUs (AMD EPYC).", "Our DFT code, r²SCAN+rVV10 single point, 4 runs (15 atoms): from 18 s (100 k-points, light settings) to 28 s (32 k-points, spin-polarised) on 4 vCPUs (AMD EPYC), summing to 92 s.", "Our DFT code, r²SCAN+rVV10 single point, 9 runs: from 12 s (15 atoms, 98 k-points, spin-polarised, light settings) to 34 s (30 atoms, 64 k-points, spin-polarised, light settings) on 16 vCPUs, summing to 3.2 min.", "Our DFT code, r²SCAN+rVV10 relaxation, 2 runs (15 atoms): 21 s (98 k-points, 5 steps) and 22 s (256 k-points, 4 steps) on 16 vCPUs (AMD EPYC).", "Our DFT code, r²SCAN+rVV10 single point with band energies (15 atoms, 128 k-points, bands at 70 k-points): 15 s on 16 vCPUs (AMD EPYC).", "Our DFT code, r²SCAN+rVV10 single point with density of states (15 atoms, 50 k-points, 400-point k-mesh for the density of states): 16 s on 16 vCPUs (AMD EPYC).", "Our DFT code, r²SCAN+rVV10+SOC single point with density of states (15 atoms, 50 k-points, 400-point k-mesh for the density of states): 68 s on 16 vCPUs (AMD EPYC).", "Together these used 96 vCPU-minutes."]}}